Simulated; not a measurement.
{"formula": "C28H28N2Ni2O14", "space_group": "P-1", "property": "Bader charges", "method": {"name": "r²SCAN+rVV10, with Bader's analysis of the density", "program": "our DFT code", "known_error": "In our tests on over 100 crystals, our DFT code's and VASP's mean charges of an element differed by 0.01 e in the median, and by about 0.3 e at most, in perchlorates, where our DFT code's match a calculation with all the electrons."}, "notes": ["Sites are numbered by element in the order of the structure's list, and are given only where an element's atoms differ by 0.05 e or more.", "A Bader charge is not an oxidation state: in a salt it's usually smaller, and in an alloy it also counts how the atoms share the space.", "Our own script averages the atoms' charges, and gives any maximum of the density on a bond between two like atoms of a non-metal or metalloid to those atoms.", "The remaining notes are on the crystal's structure and ground state.", "Without a U, the gap in r²SCAN+rVV10 of a compound with moments on an open d shell can be several times too narrow.", "r²SCAN+rVV10 can choose the wrong magnetic order, or give one to a crystal that really has none."], "caution": "The crystal's structure or ground state is in some doubt; see the notes after the results.", "structure": {"cell": {"a": 6.534, "b": 9.679, "c": 11.561, "alpha": 96.58, "beta": 109.01, "gamma": 100.47}, "sites": [["N", "2i", 0.0521, 0.3436, 0.1648], ["H", "2i", 0.0887, 0.8186, 0.4707], ["H", "2i", 0.1631, 0.1693, 0.6452], ["H", "2i", 0.1065, 0.0223, 0.4001], ["H", "2i", 0.2555, 0.5107, 1.0028], ["H", "2i", 0.2761, 0.5011, 0.4461], ["H", "2i", 0.317, 0.3933, 0.9158], ["H", "2i", 0.3029, 0.7862, 0.6592], ["H", "2i", 0.2741, 0.7227, 0.8506], ["H", "2i", 0.3123, 0.0222, 0.7752], ["H", "2i", 0.3226, 0.9674, -0.0393], ["H", "2i", 0.3527, 0.1587, 0.0528], ["H", "2i", 0.3775, 0.3911, 0.172], ["H", "2i", 0.4672, 0.5856, 0.4082], ["H", "2i", 0.3966, 0.2314, 0.4272], ["Ni", "2i", 0.0576, 0.547, 0.227], ["C", "2i", 0.0117, 0.0712, 0.0352], ["C", "2i", 0.0371, 0.2316, 0.6202], ["C", "2i", 0.1387, 0.7563, 0.8715], ["C", "2i", 0.1501, 0.3787, 0.6095], ["C", "2i", 0.1642, 0.8919, 0.9343], ["C", "2i", 0.2096, 0.1763, 0.0744], ["C", "2i", 0.2243, 0.3086, 0.1398], ["C", "2i", 0.2325, 0.8783, 0.2991], ["C", "2i", 0.2354, 0.011, 0.3625], ["C", "2i", 0.4319, 0.88, 0.67], ["C", "2i", 0.4378, 0.0107, 0.7349], ["C", "2i", 0.396, 0.8657, 0.2461], ["C", "2i", 0.4096, 0.735, 0.1669], ["C", "2i", 0.4011, 0.1307, 0.378], ["O", "2i", 0.0682, 0.7612, 0.2883], ["O", "2i", 0.1395, 0.4902, 0.6717], ["O", "2i", 0.234, 0.4684, 0.9172], ["O", "2i", 0.2501, 0.3735, 0.5334], ["O", "2i", 0.3082, 0.5711, 0.3949], ["O", "2i", 0.2613, 0.6183, 0.1401], ["O", "2i", 0.4334, 0.2531, 0.8731]], "relaxed_in": "r²SCAN+rVV10", "starting_structure": "a measured one from the Crystallography Open Database"}, "values": {"mean_charges_e": {"N": -1.32, "H": 0.24, "Ni": 1.37, "C": 0.38, "O": -1.25}, "charges_of_unlike_sites_e": {"H1": 0.08, "H2": 0.08, "H3": 0.05, "H4": 0.64, "H5": 0.64, "H6": 0.65, "H7": 0.07, "H8": 0.1, "H9": 0.08, "H10": 0.06, "H11": 0.08, "H12": 0.11, "H13": 0.63, "H14": 0.11, "C1": 0.0, "C2": 0.41, "C3": 0.54, "C4": 1.78, "C5": -0.02, "C6": 0.0, "C7": 0.54, "C8": 0.48, "C9": -0.02, "C10": -0.04, "C11": -0.06, "C12": -0.02, "C13": 1.72, "C14": -0.02, "O1": -1.16, "O2": -1.24, "O3": -1.26, "O4": -1.29, "O5": -1.26, "O6": -1.26, "O7": -1.26}, "mean_basin_volumes_Å3": {"N": 13.1, "H": 4.8, "Ni": 8.7, "C": 9.4, "O": 15.8}}, "ground_state": {"method": "r²SCAN+rVV10", "program": "our DFT code", "energy_above_hull_meV_per_atom": 176, "magnetic_order": "antiferromagnetic", "kind_of_order_is_decided_in_this_method": false}, "notes_on_the_results": {"notes": ["The remaining notes are on the crystal's structure and ground state.", "The crystal's relaxation moved far from the starting structure.", "The magnetic order is undecided, since the lowest states are too close to rank with confidence.", "The gap depends on the order: in r²SCAN+rVV10 and on the same k-points, another state, with a net moment of 2.0 μB per formula unit, has a gap that is 0.06 eV narrower."]}, "run_times": {"this_property": ["Our DFT code, r²SCAN+rVV10 single point with Bader charges (74 atoms, 72 k-points, spin-polarised): 5.1 min on 16 vCPUs (AMD EPYC)."]}}